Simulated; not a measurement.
{"formula": "Cd2SnO4", "space_group": "Pbam", "property": "relaxed structure and ground state", "method": {"name": "PBEsol", "program": "dft", "in_general": "The crystal is relaxed with density functional theory in a plane-wave PAW code, using PBEsol, a GGA functional, with spin. DFT starts from a learned potential's guess (PET-MAD or PET-OMat) where that lies near the starting structure, and from the starting structure too where the guess goes far. A few collinear magnetic orders are tried wherever a moment survives, and the relaxation keeps the starting symmetry unless such an order lowers it. All this is at 0 K, for perfectly ordered crystals, without zero-point energy, spin–orbit coupling, a Hubbard U or long-range dispersion forces."}, "values": {"volume_Å3_per_atom": 12.64, "density_g_per_cm3": 7.65, "formation_energy_eV_per_atom": -1.387, "band_gap_eV": 0.48, "least_direct_gap_eV": 0.5, "magnetic_order": "none"}, "structure": {"cell": {"a": 5.571, "b": 9.93, "c": 3.199}, "sites": [["Cd", "4g", 0.0605, 0.3236, 0], ["Sn", "2b", 0, 0, 0.5], ["O", "4g", 0.2371, 0.0391, 0], ["O", "4h", 0.1348, 0.8068, 0.5]], "relaxed_in": "PBEsol", "starting_structure": "a measured one from the Crystallography Open Database", "before_relaxation": {"space_group": "Pbam", "cell": {"a": 5.546, "b": 9.888, "c": 3.193}, "sites": [["Cd", "4g", 0.058, 0.32, 0], ["Sn", "2b", 0, 0, 0.5], ["O", "4g", 0.21, 0.05, 0], ["O", "4h", 0.13, 0.81, 0.5]]}}, "measured": ["Measured at an unlisted temperature: a = 5.546 Å, b = 9.888 Å and c = 3.193 Å (Trömel, Zeitschrift für anorganische und allgemeine Chemie 371, 237, 1969; COD 1522049). The relaxed volume is 1.1% larger. In the measured cell, the relaxed fractional coordinates put every atom within 0.19 Å of its measured place."], "notes_on_the_results": {"notes": ["Relaxed Cd₂SnO₄: space group Pbam, 14 atoms in the primitive cell, 12.64 Å³ per atom, 7.65 g/cm³", "Neighbours: Cd has 7 O (6 at 2.26 to 2.42 and 1 at 2.99 Å). Sn has 6 O (2 at 2.06 and 4 at 2.11 Å) [SnO₆ octahedron, angles 81 to 99°]. O1 has 2 Sn at 2.11 Å and 3 Cd (1 at 2.26, 1 at 2.42 and 1 at 2.99 Å). O2 has 1 Sn at 2.06 Å and 4 Cd (2 at 2.33 and 2 at 2.34 Å). The shortest Cd–Cd distance is 3.15 Å, Sn–Sn 3.20 Å and Cd–Sn 3.41 Å.", "DFT ends in this structure both from the starting structure and from a learned potential's guess.", "Formation energy: −1.387 eV per atom, from hcp Cd (space group P6_3/mmc), white Sn (space group I4_1/amd; PBEsol puts this form 26 meV per atom lower than grey Sn) and O₂ molecules.", "Magnetism: no moments survive from a start with parallel spins.", "Band gap (PBEsol): 0.48 eV, indirect, from the zone-boundary point k = (0, 0, 0.5) to Γ. The least direct gap is 0.50 eV, at Γ. Here k is in the reciprocal axes of the conventional cell."]}, "run_times": {"this_calculation": ["PBEsol single point, 5 runs (14 atoms): from 12 s (216 k-points) to 29 s (60 k-points, spin-polarised) on 4 vCPUs, summing to 1.9 min.", "PBEsol relaxation, 2 runs (14 atoms, 6 steps): 26 s (60 k-points) and 34 s (112 k-points) on 4 vCPUs (Intel Xeon).", "PBEsol single point with band energies (14 atoms, 120 k-points, bands at 148 k-points): 5 s on 16 vCPUs (AMD EPYC).", "PBEsol single point with band energies, 2 runs (14 atoms, 120 k-points): 9 s (bands at 10 k-points) and 19 s (bands at 14 k-points) on 4 vCPUs.", "Together these used 15 vCPU-minutes."]}}